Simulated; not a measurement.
{"material": "amorphous B₂Si₂O₇ on monolayer MoTe₂", "family": "amorphous insulators on monolayer channels", "design": {"channel": "MoTe2", "host": "Si", "guest": "B", "share": 0.5, "nitrogen": 0}, "what": "one periodic stack of amorphous B₂Si₂O₇ and monolayer MoTe₂, with two interfaces", "formula": "Mo12B30H8O109Si30Te24", "method": "A stack is periodic, with one perfect trigonal prismatic sheet of 12 formula units between the two faces of a film of the insulator. The film was melted and quenched alone by the learned potential PET-MAD, with every mass set to 25 u, and four hydrogens on each face, which extra anions balance (two H₂O in an oxide). Restraints kept it within 21 Å, the anions apart, and each hydrogen on an anion near its face. That potential, with D3's dispersion, laid the sheet on the film and set the stack's height. Then r²SCAN+rVV10 relaxed its atoms for up to about eight steps at Γ, and r²SCAN at one other k-point lined up the sheet and the film's middle by the potentials at their atoms. The insulator's edges are medians over 6 cells of the glass alone, which PET-MAD quenched and r²SCAN relaxed. They are from PBE0 with 1/ε∞ of exact exchange, in one snapshot of PET-MAD's zero-point and 300 K vibrations. The sheet is cut from the 2H crystal, as r²SCAN+rVV10 relaxes that. Its edges are the free sheet's in HSE06, each moved as spin–orbit coupling moves r²SCAN's. The code is our DFT code, but for the crystal, the spin–orbit shifts and the glass's ε∞, which are VASP's.", "check_against_measurements": {"summary": "This method failed its check, against 20 barriers for holes by photoemission on MoS₂ and WS₂ of one or more layers. A change of insulator was 1.31 eV off (root mean square), where 0.5 was allowed and predicting no change gives 1.28. The values were 1.0 eV off, and the worst, one each of TiO₂ and ZnO, 2.5 eV. Three changes of channel on silica were 0.95 eV off, against 0.57. Six conduction edges by internal photoemission were from 0.4 eV too low to 1.4 eV too high. These figures are from before hydrogen was tethered to the anions in the melt. The channel's gap, which the barrier for electrons subtracts, is unchecked, as are the density, the permittivity and the bonds.", "properties": {}}, "caveats": ["The barriers rest on the dipoles of the film's faces, which the potential and the assumed amount of hydrogen set, and the standard errors leave that out. The potential feels no long-range field, and nothing keeps a film unpolarised. So a stack's barriers are for the film's middle, between faces whose own can differ by 2 eV. An insulator that is grown on a sheet may meet it quite differently, and its screening of the sheet's gap isn't included.", "A stack has a gap if r²SCAN gives it over 0.3 eV at its one k-point. The others are averaged in, and the mean is unsound if they are the majority.", "By our own rule, a cell is partly crystallised if its cations' strongest Bragg peak is over half a perfect crystal's. Glassy ones have 0.15 to 0.4 of it, and some lie between.", "The hybrid's gaps of these glasses can miss those of real films by about 2 eV either way. Silica's is 9.9 eV against a measured 8.9 (Afanas'ev and Stesmans, 2000).", "The quick quench leaves defects in some films, such as molecules of water, or silicon with under four anions."], "against_photoemission": "This very pair wasn't compared. In the check's SiO₂ on multilayer MoTe₂, the insulator's conduction edge over the channel's valence edge is 0.28 eV below one group's measured value. This design may miss by another amount.", "this_stack": {"electron_barrier_ev": 4.578, "hole_barrier_ev": 4.474, "r2scan_gap_at_one_k_point_ev": 1.52}, "mean_of_all_stacks": {"electron_barrier_ev": 2.542, "hole_barrier_ev": 6.511, "percent_with_a_gap": 100.0}, "partly_crystallised": false, "strongest_bragg_peak_of_the_cations": 0.181, "closest_pair_across_without_hydrogen": {"atoms": "Te–O", "angstrom": 3.2}, "hydrogens_on_no_anion": 0, "oxygens_with_two_or_more_hydrogens": 1, "silicons_with_under_four_anions": 0, "quench_ps": 14.7, "structure_from_learned_potential": {"lattice_angstrom": [[12.271, 0.0, 0.0], [-6.135, 10.627, 0.0], [0.0, 0.0, 28.515]], "sites_fractional": [["Mo", 0.1736, 0.6884, 0.0609], ["Te", 0.8406, 0.3547, 0.9986], ["Te", 0.8391, 0.3537, 0.1245], ["Mo", 0.3402, 0.0228, 0.0604], ["Te", 0.007, 0.6884, 0.9984], ["Te", 0.0076, 0.6872, 0.1248], ["Mo", 0.1737, 0.1878, 0.0614], ["Te", 0.8428, 0.8539, 0.9995], ["Te", 0.84, 0.8539, 0.1248], ["Mo", 0.3404, 0.5203, 0.061], ["Te", 0.007, 0.1886, 0.9992], ["Te", 0.0065, 0.1869, 0.1246], ["Mo", 0.5084, 0.8548, 0.0603], ["Te", 0.1729, 0.5204, 0.9985], ["Te", 0.1744, 0.5219, 0.1239], ["Mo", 0.5067, 0.3545, 0.0607], ["Te", 0.1717, 0.0204, 0.998], ["Te", 0.1748, 0.022, 0.1244], ["Mo", 0.6744, 0.688, 0.0613], ["Te", 0.3397, 0.3538, 0.9975], ["Te", 0.3406, 0.3542, 0.1239], ["Mo", 0.8404, 0.0205, 0.0617], ["Te", 0.5071, 0.6864, 0.9981], ["Te", 0.5066, 0.6878, 0.1233], ["Mo", 0.6733, 0.1881, 0.0611], ["Te", 0.3404, 0.8547, 0.9976], ["Te", 0.3424, 0.8573, 0.1224], ["Mo", 0.841, 0.5216, 0.0615], ["Te", 0.5069, 0.188, 0.9973], ["Te", 0.5065, 0.1881, 0.1236], ["Mo", 0.0081, 0.8545, 0.0622], ["Te", 0.6746, 0.5217, 0.9982], ["Te", 0.6734, 0.5207, 0.124], ["Mo", 0.0062, 0.3543, 0.062], ["Te", 0.6749, 0.0223, 0.9983], ["Te", 0.6732, 0.0212, 0.1238], ["O", 0.6624, 0.0126, 0.2687], ["B", 0.1154, 0.3796, 0.5245], ["Si", 0.9769, 0.1672, 0.5749], ["Si", 0.6705, 0.7915, 0.8655], ["O", 0.5885, 0.1907, 0.3947], ["Si", 0.0443, 0.4843, 0.41], ["O", 0.4329, 0.4836, 0.8297], ["O", 0.0794, 0.4721, 0.658], ["O", 0.9473, 0.6797, 0.8429], ["O", 0.724, 0.3948, 0.7253], ["O", 0.143, 0.1077, 0.8767], ["O", 0.4225, 0.2038, 0.7305], ["O", 0.6386, 0.6043, 0.4128], ["O", 0.0709, 0.368, 0.4019], ["B", 0.584, 0.2537, 0.4343], ["B", 0.8617, 0.1537, 0.6572], ["Si", 0.832, 0.6653, 0.3144], ["O", 0.4133, 0.8972, 0.5643], ["O", 0.3425, 0.6287, 0.5027], ["O", 0.8029, 0.5535, 0.553], ["O", 0.2607, 0.712, 0.2253], ["B", 0.67, 0.0747, 0.3102], ["O", 0.6769, 0.4879, 0.6507], ["O", 0.8433, 0.1086, 0.5483], ["O", 0.6318, 0.0277, 0.523], ["O", 0.4487, 0.2936, 0.8103], ["O", 0.6936, 0.3368, 0.4553], ["O", 0.1153, 0.7568, 0.2692], ["Si", 0.3122, 0.1611, 0.6911], ["Si", 0.3235, 0.3035, 0.3857], ["O", 0.2316, 0.3257, 0.3504], ["O", 0.189, 0.8056, 0.602], ["B", 0.0379, 0.8627, 0.3518], ["O", 0.6784, 0.8865, 0.736], ["B", 0.8221, 0.1775, 0.7405], ["O", 0.0795, 0.5786, 0.8056], ["O", 0.0376, 0.7366, 0.7571], ["O", 0.0857, 0.3952, 0.3105], ["O", 0.4984, 0.6725, 0.7668], ["O", 0.5059, 0.7131, 0.6762], ["O", 0.1638, 0.6036, 0.4345], ["O", 0.1988, 0.0299, 0.7121], ["B", 0.6882, 0.7322, 0.4179], ["B", 0.454, 0.298, 0.7605], ["O", 0.1933, 0.821, 0.8294], ["B", 0.1995, 0.7077, 0.2718], ["B", 0.2996, 0.3641, 0.4827], ["O", 0.305, 0.0379, 0.8436], ["Si", 0.9264, 0.7644, 0.741], ["Si", 0.2064, 0.6164, 0.4894], ["B", 0.8694, 0.0915, 0.3307], ["O", 0.2928, 0.5906, 0.8157], ["O", 0.9889, 0.1662, 0.3464], ["O", 0.2737, 0.1543, 0.3848], ["Si", 0.3686, 0.1169, 0.484], ["O", 0.836, 0.9767, 0.3116], ["O", 0.1046, 0.4801, 0.5105], ["O", 0.4689, 0.3909, 0.3665], ["O", 0.47, 0.8104, 0.2638], ["O", 0.013, 0.5663, 0.5834], ["O", 0.1407, 0.9002, 0.3789], ["O", 0.0352, 0.9443, 0.3195], ["O", 0.5201, 0.707, 0.8585], ["B", 0.5147, 0.1036, 0.362], ["B", 0.4103, 0.78, 0.3076], ["O", 0.9829, 0.8726, 0.7019], ["Si", 0.2735, 0.7777, 0.5662], ["B", 0.0214, 0.0182, 0.8807], ["O", 0.0467, 0.3151, 0.5622], ["O", 0.8882, 0.8137, 0.7879], ["O", 0.2988, 0.6643, 0.582], ["O", 0.2839, 0.7362, 0.308], ["O", 0.8505, 0.3944, 0.5126], ["Si", 0.4343, 0.6139, 0.8164], ["O", 0.307, 0.351, 0.4355], ["O", 0.6988, 0.6624, 0.6065], ["O", 0.5811, 0.9733, 0.7987], ["O", 0.6941, 0.557, 0.3304], ["O", 0.3623, 0.1809, 0.6364], ["O", 0.4722, 0.2357, 0.4525], ["B", 0.5397, 0.7321, 0.362], ["O", 0.7505, 0.9314, 0.4995], ["B", 0.0987, 0.952, 0.684], ["O", 0.5784, 0.1185, 0.5999], ["B", 0.6597, 0.1539, 0.6367], ["B", 0.0144, 0.6398, 0.2759], ["O", 0.3818, 0.9536, 0.7866], ["O", 0.8426, 0.3766, 0.607], ["O", 0.2266, 0.6411, 0.7274], ["B", 0.5983, 0.8943, 0.2528], ["B", 0.6101, 0.5359, 0.6237], ["Si", 0.1083, 0.0402, 0.5229], ["Si", 0.7079, 0.9679, 0.7842], ["O", 0.5532, 0.4542, 0.5826], ["O", 0.9453, 0.7518, 0.602], ["Si", 0.9708, 0.4915, 0.6341], ["O", 0.1211, 0.9591, 0.6374], ["O", 0.3871, 0.032, 0.3615], ["O", 0.8277, 0.7759, 0.5301], ["O", 0.2992, 0.0007, 0.4469], ["O", 0.823, 0.7695, 0.282], ["Si", 0.4223, 0.4338, 0.565], ["O", 0.629, 0.7897, 0.3957], ["Si", 0.9169, 0.9217, 0.2869], ["Si", 0.1911, 0.5115, 0.6964], ["B", 0.064, 0.4908, 0.3164], ["B", 0.3543, 0.6193, 0.5515], ["B", 0.704, 0.2795, 0.7125], ["B", 0.4427, 0.5839, 0.666], ["Si", 0.0903, 0.8561, 0.5968], ["O", 0.7815, 0.1291, 0.3343], ["O", 0.7971, 0.8027, 0.4406], ["O", 0.7438, 0.7104, 0.8624], ["O", 0.2511, 0.1337, 0.5027], ["O", 0.4733, 0.4188, 0.7531], ["O", 0.8043, 0.6391, 0.7229], ["O", 0.9086, 0.4376, 0.4325], ["O", 0.8277, 0.1057, 0.7765], ["O", 0.5036, 0.5264, 0.6517], ["B", 0.741, 0.0219, 0.5244], ["O", 0.6947, 0.8635, 0.9156], ["O", 0.1184, 0.9268, 0.5468], ["O", 0.2063, 0.7351, 0.5141], ["B", 0.8172, 0.3891, 0.4668], ["O", 0.9529, 0.1515, 0.6307], ["O", 0.2602, 0.2581, 0.6773], ["O", 0.8926, 0.595, 0.2831], ["Si", 0.0657, 0.703, 0.8088], ["O", 0.0751, 0.5638, 0.2751], ["B", 0.2941, 0.9366, 0.8191], ["O", 0.4525, 0.0968, 0.5224], ["O", 0.6481, 0.2249, 0.6712], ["O", 0.9162, 0.5468, 0.6733], ["O", 0.3057, 0.3227, 0.5948], ["O", 0.9357, 0.0539, 0.8952], ["Si", 0.0948, 0.3112, 0.3542], ["O", 0.4759, 0.7915, 0.347], ["O", 0.9695, 0.99, 0.2367], ["O", 0.1395, 0.4287, 0.747], ["O", 0.9779, 0.8931, 0.8741], ["O", 0.8948, 0.1972, 0.7019], ["O", 0.7439, 0.1111, 0.639], ["O", 0.9357, 0.741, 0.3554], ["Si", 0.8444, 0.8754, 0.4905], ["Si", 0.5231, 0.0375, 0.5527], ["B", 0.4716, 0.9264, 0.7731], ["O", 0.0368, 0.531, 0.3561], ["O", 0.9939, 0.981, 0.4842], ["O", 0.3125, 0.5172, 0.6733], ["O", 0.7389, 0.2186, 0.7447], ["Si", 0.8708, 0.4714, 0.5606], ["O", 0.4021, 0.3982, 0.5094], ["O", 0.0638, 0.1078, 0.5608], ["O", 0.1868, 0.3421, 0.5006], ["B", 0.4536, 0.4093, 0.8015], ["O", 0.4118, 0.5609, 0.5694], ["Si", 0.8123, 0.6831, 0.5736], ["Si", 0.5323, 0.7788, 0.7259], ["O", 0.5688, 0.0812, 0.3236], ["O", 0.4541, 0.8533, 0.7348], ["Si", 0.5758, 0.5373, 0.3632], ["Si", 0.7758, 0.518, 0.6908], ["Si", 0.8873, 0.7724, 0.8418], ["O", 0.5148, 0.6201, 0.3417], ["Si", 0.1832, 0.5599, 0.7768], ["B", 0.3111, 0.2616, 0.633], ["O", 0.7372, 0.9011, 0.8269], ["O", 0.6567, 0.8539, 0.223], ["Si", 0.2731, 0.0231, 0.3932], ["H", 0.3544, 0.7462, 0.2309], ["H", 0.0461, 0.9941, 0.2264], ["H", 0.2221, 0.6394, 0.2039], ["H", 0.6072, 0.7663, 0.2147], ["H", 0.1982, 0.0767, 0.8652], ["H", 0.7755, 0.9418, 0.9134], ["H", 0.9734, 0.1439, 0.895], ["H", 0.373, 0.1188, 0.8329]]}, "structure_after_r2scan": {"lattice_angstrom": [[12.271, 0.0, 0.0], [-6.135, 10.627, 0.0], [0.0, 0.0, 28.515]], "sites_fractional": [["Mo", 0.1777, 0.7025, 0.069], ["Te", 0.8445, 0.3691, 0.0063], ["Te", 0.8422, 0.368, 0.1327], ["Mo", 0.3445, 0.0377, 0.0689], ["Te", 0.0114, 0.7024, 0.0059], ["Te", 0.0116, 0.7015, 0.1327], ["Mo", 0.1774, 0.2016, 0.0696], ["Te", 0.8468, 0.8677, 0.0071], ["Te", 0.8445, 0.8672, 0.1319], ["Mo", 0.3427, 0.534, 0.0694], ["Te", 0.0113, 0.2036, 0.0071], ["Te", 0.0102, 0.2013, 0.1328], ["Mo", 0.5126, 0.8691, 0.0683], ["Te", 0.1766, 0.5348, 0.0062], ["Te", 0.1771, 0.5362, 0.1321], ["Mo", 0.5123, 0.3696, 0.069], ["Te", 0.1771, 0.0357, 0.0058], ["Te", 0.1784, 0.0361, 0.1329], ["Mo", 0.6773, 0.7004, 0.0689], ["Te", 0.3439, 0.3681, 0.0062], ["Te", 0.345, 0.3683, 0.1322], ["Mo", 0.8443, 0.035, 0.0694], ["Te", 0.5093, 0.6993, 0.0057], ["Te", 0.5098, 0.701, 0.131], ["Mo", 0.6773, 0.2015, 0.069], ["Te", 0.3446, 0.8699, 0.0058], ["Te", 0.3468, 0.8716, 0.1308], ["Mo", 0.8444, 0.5357, 0.0694], ["Te", 0.5115, 0.2028, 0.0056], ["Te", 0.5116, 0.2029, 0.1321], ["Mo", 0.0134, 0.8687, 0.0698], ["Te", 0.6786, 0.5357, 0.0054], ["Te", 0.6779, 0.5355, 0.1325], ["Mo", 0.01, 0.3692, 0.07], ["Te", 0.6791, 0.0359, 0.0055], ["Te", 0.6776, 0.0353, 0.132], ["O", 0.6827, 0.0193, 0.2708], ["B", 0.1163, 0.3789, 0.5206], ["Si", 0.9782, 0.1673, 0.5719], ["Si", 0.6647, 0.7807, 0.8646], ["O", 0.5927, 0.1917, 0.3922], ["Si", 0.045, 0.4833, 0.4055], ["O", 0.4187, 0.4708, 0.8238], ["O", 0.0755, 0.4681, 0.6551], ["O", 0.9482, 0.6803, 0.8411], ["O", 0.7305, 0.394, 0.7225], ["O", 0.1273, 0.105, 0.8783], ["O", 0.4337, 0.2081, 0.724], ["O", 0.6372, 0.5952, 0.4118], ["O", 0.0718, 0.366, 0.4021], ["B", 0.5861, 0.2551, 0.4314], ["B", 0.8628, 0.1503, 0.6547], ["Si", 0.8323, 0.6604, 0.3112], ["O", 0.413, 0.8958, 0.5588], ["O", 0.3428, 0.6307, 0.4985], ["O", 0.8051, 0.5575, 0.5506], ["O", 0.2692, 0.7002, 0.2344], ["B", 0.6787, 0.0713, 0.3134], ["O", 0.6718, 0.4842, 0.65], ["O", 0.8449, 0.1043, 0.5451], ["O", 0.6343, 0.0272, 0.5195], ["O", 0.4333, 0.2813, 0.8045], ["O", 0.6945, 0.3399, 0.4525], ["O", 0.108, 0.7193, 0.275], ["Si", 0.3185, 0.161, 0.6867], ["Si", 0.3214, 0.2985, 0.3829], ["O", 0.2256, 0.3182, 0.3489], ["O", 0.1919, 0.8068, 0.5991], ["B", 0.0408, 0.8552, 0.3489], ["O", 0.6726, 0.8817, 0.7362], ["B", 0.8183, 0.1681, 0.7385], ["O", 0.0716, 0.5705, 0.8027], ["O", 0.0361, 0.7334, 0.7548], ["O", 0.0536, 0.3547, 0.3101], ["O", 0.491, 0.6641, 0.7638], ["O", 0.4998, 0.7145, 0.6748], ["O", 0.1631, 0.6046, 0.4301], ["O", 0.2065, 0.031, 0.7089], ["B", 0.6899, 0.7229, 0.4188], ["B", 0.4609, 0.2978, 0.7558], ["O", 0.1974, 0.8115, 0.8245], ["B", 0.2236, 0.7335, 0.2759], ["B", 0.3018, 0.3618, 0.4802], ["O", 0.2639, 0.0284, 0.8279], ["Si", 0.9271, 0.7641, 0.739], ["Si", 0.206, 0.6166, 0.485], ["B", 0.8669, 0.0749, 0.3403], ["O", 0.2868, 0.5861, 0.813], ["O", 0.9854, 0.1469, 0.3574], ["O", 0.2739, 0.1496, 0.3814], ["Si", 0.3712, 0.1177, 0.4813], ["O", 0.8321, 0.9597, 0.3213], ["O", 0.1064, 0.4794, 0.5058], ["O", 0.4653, 0.3891, 0.3627], ["O", 0.486, 0.8241, 0.2659], ["O", 0.0153, 0.5676, 0.5798], ["O", 0.1445, 0.8941, 0.376], ["O", 0.0385, 0.9377, 0.3169], ["O", 0.5145, 0.6952, 0.8557], ["B", 0.5184, 0.1012, 0.3608], ["B", 0.4304, 0.8033, 0.3099], ["O", 0.9883, 0.8747, 0.7007], ["Si", 0.273, 0.7772, 0.5623], ["B", 0.0073, 0.012, 0.8837], ["O", 0.045, 0.3142, 0.5578], ["O", 0.8876, 0.8123, 0.7858], ["O", 0.298, 0.6636, 0.5779], ["O", 0.3066, 0.7768, 0.3112], ["O", 0.8561, 0.4032, 0.5079], ["Si", 0.4271, 0.6058, 0.8134], ["O", 0.3072, 0.3448, 0.4331], ["O", 0.7023, 0.6636, 0.6066], ["O", 0.5798, 0.9698, 0.7997], ["O", 0.6933, 0.5557, 0.3285], ["O", 0.363, 0.179, 0.6312], ["O", 0.4726, 0.2348, 0.4486], ["B", 0.548, 0.7349, 0.3632], ["O", 0.7518, 0.9306, 0.4945], ["B", 0.1032, 0.9527, 0.6821], ["O", 0.5781, 0.1138, 0.5972], ["B", 0.6618, 0.1522, 0.6335], ["B", 0.9993, 0.6013, 0.2742], ["O", 0.3886, 0.964, 0.7878], ["O", 0.843, 0.3773, 0.6024], ["O", 0.2208, 0.6373, 0.7247], ["B", 0.6155, 0.9004, 0.2552], ["B", 0.6096, 0.5368, 0.6227], ["Si", 0.1101, 0.0402, 0.5204], ["Si", 0.7048, 0.9622, 0.7849], ["O", 0.5548, 0.4582, 0.5804], ["O", 0.9488, 0.7514, 0.6009], ["Si", 0.9703, 0.4912, 0.6303], ["O", 0.1227, 0.9601, 0.635], ["O", 0.391, 0.0305, 0.3599], ["O", 0.8309, 0.7837, 0.5317], ["O", 0.3006, 0.9997, 0.4448], ["O", 0.8237, 0.7672, 0.2803], ["Si", 0.4239, 0.4355, 0.5621], ["O", 0.6332, 0.7851, 0.3985], ["Si", 0.914, 0.918, 0.289], ["Si", 0.1875, 0.5087, 0.6937], ["B", 0.0347, 0.4542, 0.3107], ["B", 0.3541, 0.6199, 0.5473], ["B", 0.7073, 0.2776, 0.7093], ["B", 0.4402, 0.5857, 0.6639], ["Si", 0.0928, 0.8572, 0.5948], ["O", 0.7808, 0.1155, 0.3423], ["O", 0.7996, 0.7891, 0.4417], ["O", 0.7387, 0.7009, 0.8589], ["O", 0.2531, 0.1334, 0.5001], ["O", 0.4952, 0.4238, 0.7508], ["O", 0.8056, 0.6393, 0.7199], ["O", 0.9083, 0.4395, 0.4272], ["O", 0.8239, 0.0996, 0.7758], ["O", 0.5029, 0.5299, 0.6495], ["B", 0.7427, 0.0201, 0.5205], ["O", 0.6828, 0.8427, 0.9164], ["O", 0.1193, 0.9267, 0.5445], ["O", 0.204, 0.7339, 0.5104], ["B", 0.8198, 0.3943, 0.4624], ["O", 0.9565, 0.1543, 0.6276], ["O", 0.2684, 0.2607, 0.6747], ["O", 0.8843, 0.5876, 0.2783], ["Si", 0.063, 0.6982, 0.8065], ["O", 0.0169, 0.4994, 0.2689], ["B", 0.283, 0.9334, 0.8126], ["O", 0.4583, 0.0995, 0.5187], ["O", 0.6526, 0.2258, 0.6674], ["O", 0.9151, 0.5475, 0.6687], ["O", 0.3072, 0.3237, 0.5916], ["O", 0.9212, 0.0408, 0.9033], ["Si", 0.0859, 0.2961, 0.3562], ["O", 0.4902, 0.801, 0.3489], ["O", 0.9585, 0.0027, 0.242], ["O", 0.1363, 0.4246, 0.7438], ["O", 0.9671, 0.8893, 0.8732], ["O", 0.8918, 0.1845, 0.7003], ["O", 0.7464, 0.1101, 0.6353], ["O", 0.9382, 0.734, 0.3521], ["Si", 0.8467, 0.8743, 0.4889], ["Si", 0.5252, 0.0363, 0.5492], ["B", 0.4706, 0.926, 0.7744], ["O", 0.0391, 0.5201, 0.3503], ["O", 0.9958, 0.9802, 0.4815], ["O", 0.3096, 0.5166, 0.6703], ["O", 0.7381, 0.2135, 0.7415], ["Si", 0.8728, 0.4745, 0.557], ["O", 0.4054, 0.3976, 0.5065], ["O", 0.0667, 0.1093, 0.5579], ["O", 0.1902, 0.3422, 0.498], ["B", 0.4505, 0.4028, 0.7969], ["O", 0.4119, 0.5616, 0.5649], ["Si", 0.8153, 0.6856, 0.5732], ["Si", 0.5265, 0.7761, 0.7255], ["O", 0.5731, 0.0743, 0.3235], ["O", 0.4476, 0.8489, 0.7366], ["Si", 0.5754, 0.5348, 0.3613], ["Si", 0.776, 0.5172, 0.6883], ["Si", 0.8839, 0.7695, 0.8398], ["O", 0.5188, 0.6236, 0.3415], ["Si", 0.1774, 0.5549, 0.774], ["B", 0.3144, 0.2622, 0.6294], ["O", 0.733, 0.8953, 0.8277], ["O", 0.6722, 0.8532, 0.2282], ["Si", 0.2747, 0.0192, 0.3908], ["H", 0.3643, 0.7425, 0.2328], ["H", 0.0394, 0.0245, 0.2293], ["H", 0.2204, 0.6525, 0.2063], ["H", 0.6193, 0.7661, 0.2196], ["H", 0.1772, 0.0745, 0.8619], ["H", 0.7634, 0.9215, 0.9169], ["H", 0.9569, 0.1302, 0.9069], ["H", 0.3311, 0.1119, 0.8189]]}, "definitions": "The barrier for holes is the channel's valence edge less the insulator's, and that for electrons is the insulator's conduction edge less the channel's. By our own rule, the glass's valence edge passes over one filled level for every 20 anions, which in oxides usually puts it 0.2 to 0.7 eV under the highest, and with nitrogen can put it further. Its conduction edge passes over up to as many empty levels that are spread over fewer than ten atoms.", "run_times": ["r²SCAN and HSE06 on the channel in our DFT code, 2 runs (3 to 12 atoms): 17 to 235 s each on 16 vCPUs (AMD EPYC, Intel Xeon).", "melt, quench and vibrations of the glass with PET-MAD, 6 runs (121 atoms): 1,122 to 1,188 s each on 4 vCPUs (Intel Xeon).", "r²SCAN relaxation of the glass in our DFT code, 6 runs (121 atoms): 136 to 361 s each on 16 vCPUs (AMD EPYC, Intel Xeon).", "levels of the glass in our DFT code, once with HSE06 and twice with dielectric-dependent PBE0, 6 runs (121 atoms): 180 to 384 s each on 16 vCPUs (AMD EPYC, Intel Xeon).", "melt and quench of the film with PET-MAD, 16 runs (177 atoms): 1,316 to 3,251 s each on 4 vCPUs (AMD EPYC, Intel Xeon).", "relaxation of the sheet on the film with PET-MAD and D3, 16 runs (213 atoms): 492 to 1,033 s each on 4 vCPUs (AMD EPYC, Intel Xeon).", "r²SCAN+rVV10 relaxation of the stack in our DFT code, 16 runs (213 atoms): 92 to 293 s each on 16 vCPUs (AMD EPYC, Intel Xeon)."]}